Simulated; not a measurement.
{"formula": "Bi3O4Cl", "space_group": "P4/mmm", "property": "refractive index and optical absorption", "method": {"name": "r²SCAN by independent particles, moved to HSE06's gap, without excitons, local fields, phonons or spin–orbit coupling", "program": "dft", "known_error": "In our tests on 54 crystals with direct gaps over 1.2 eV, it missed the refractive index measured below the gap by 3% on average, while Abbe numbers were about a quarter too high, and absorption near the edge was often only half the measured."}, "notes": ["If p, d or f levels of Bi form a band edge, spin–orbit coupling mixes them, which can brighten a weak or forbidden transition, though not one that parity forbids, and can shrink the spread between polarisations.", "The onsets share the error of HSE06's gap. In our tests on 150 semiconductors to which it gave 1 to 4 eV, HSE06 missed the measured gap by 0.3 eV on average, and was up to about 1 eV too narrow in ionic ones.", "The remaining notes are on the crystal's structure and ground state.", "The gap in r²SCAN is typically 20 to 30% too narrow, by our tests.", "With spin–orbit coupling a gap in r²SCAN is usually too narrow, so it needn't be nearer the real one than the gap without."], "caution": "Some of these results are doubtful; see the notes after them.", "structure": {"cell": {"a": 3.921, "c": 9.111}, "sites": [["Bi", "1a", 0, 0, 0], ["Bi", "2h", 0.5, 0.5, 0.2824], ["O", "4i", 0, 0.5, 0.1636], ["Cl", "1b", 0, 0, 0.5]], "relaxed_in": "r²SCAN", "starting_structure": "a calculated one from the Alexandria database"}, "values": {"refractive_index_at_long_wavelengths": 2.34, "electronic_permittivity": 5.47, "refractive_index_at_589_nm": 2.44, "refractive_index_at_589_nm_by_polarisation": {"across c": 2.48, "along c": 2.36}, "birefringence_at_long_wavelengths": 0.111, "birefringence_at_589_nm": 0.12, "abbe_number": null, "onset_of_direct_absorption_at_1_per_μm_eV": 3.16, "onset_above_band_gap_eV": 1.2, "onset_of_direct_absorption_at_10_per_μm_eV": 4.17, "direct_absorption_at_589_nm_per_μm": 0, "efficiency_of_an_ideal_solar_cell_0.5_μm_thick_by_direct_absorption_percent": 3.0}, "ground_state": {"method": "r²SCAN", "program": "dft", "energy_above_hull_meV_per_atom": 4, "magnetic_order": "none"}, "notes_on_the_results": {"notes": ["Every transition is moved up by 0.60 eV, which makes the least direct gap 2.54 eV, as in HSE06. The band gap in HSE06 is 1.96 eV, and without phonons nothing is absorbed between the two.", "The transition across r²SCAN's least direct gap, at Γ, is forbidden or nearly so: its Kane energy 2|p|²/m is under 0.01 eV. The first transition at that point whose mean Kane energy is 1 eV or more lies 1.20 eV higher.", "Direct absorption that is under 1 per μm, but can still matter in a thick piece, begins at the least direct gap of 2.54 eV.", "Some polarisation reaches 1 per μm at 2.75 eV, and at 3.47 eV all of them do, a spread of 0.72 eV. By axis, it is first reached at 3.47 eV across c and 2.75 eV along c.", "Up to 10 eV, the mean ε₂, smoothed by 0.1 eV, has peaks of 7.6 at 5.9 eV and 9.0 at 7.5 eV.", "The mean index rises by 0.0889 from 656 to 486 nm, for an Abbe number of 16.2, which doesn't count, since the crystal absorbs at or near those wavelengths.", "Sunlight (AM1.5G) offers 15.5 mA/cm² above the band gap of 1.96 eV, of which a film 500 nm thick on a mirror, with no reflection at its front, absorbs 2.1 by direct transitions. With only the radiative loss of a perfect absorber with that gap, a film's efficiency would be 3.0%. With so indirect a gap a real film also absorbs with a phonon's help, as silicon does, and could be far more efficient.", "Spin–orbit coupling, which is left out, narrows the least direct gap by 0.17 eV, and may move the onsets by as much."]}, "run_times": {"this_property": ["HSE06 single point with band energies (8 atoms, 147 k-points, bands at 3 k-points): 20 s on 16 vCPUs (Intel Xeon).", "r²SCAN single point with independent-particle optics (8 atoms, 147 k-points, 67 bands, k·p interpolation between the k-points): 33 s on 4 vCPUs (Intel Xeon).", "r²SCAN single point with independent-particle optics (8 atoms, 147 k-points, 1 k-point for the optics, 13 empty bands): 9 s on 4 vCPUs (Intel Xeon).", "Together these used 8.1 vCPU-minutes."]}}